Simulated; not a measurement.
{"formula": "Y2Au7Al12", "space_group": "P-3", "property": "orbital make-up of the electronic states", "method": {"name": "r²SCAN, with Löwdin's projections of the states", "program": "our DFT code", "known_error": "In our tests on 61 crystals, our DFT code and VASP agreed within 0.05 eV on a centre and 1 point on a share nine times in ten, but another choice of orbitals often changes a share by 10 to 60% of itself, and typically moves a centre by 0.1 eV, or by 0.3 for an early metal's d and 0.7 for a metal's p."}, "notes": ["Our DFT code projects the states on free atoms' orbitals, made orthogonal by Löwdin's method, and our own script averages over energy, so counts and shares are approximate.", "A shell's centre is the mean energy of the middle 80% of its filled states, over all its element's atoms, and its marks are the means around their 10% and 90% points. Its count includes its share of the bonds, so a formally empty shell has one too.", "Energies are from the Fermi level, and states are counted down to −12 eV, or −17 for Y 4d and Al 3p. A shell may have gaps between its marks, so its centre is a mean and needn't be a level. Weight in a distant band can pull a mark far out, and the centre too.", "Densities of states are of both spins, and are converged to about 5%, except beside narrow peaks and in dips. Those at the Fermi level are averaged over about 0.1 eV, so beside a steep edge they take in its tail.", "The rest of the states lies in shells that aren't named, such as most elements' outer s, or in no orbital, as between the atoms. Most metals' empty p shells aren't projected on, so their neighbours' counts and shares take in part of that weight.", "The d shell of Y is wide enough to take in part of the neighbours' states, so its weight in the filled states and at the Fermi level can be too high.", "These states are calculated without spin–orbit coupling, which would split Au 5d."], "structure": {"cell": {"a": 10.461, "c": 4.023}, "sites": [["Y", "2d", "1/3", "2/3", 0.2345], ["Au", "1a", 0, 0, 0], ["Au", "6g", 0.1255, 0.4152, 0.7356], ["Al", "6g", 0.0507, 0.6161, 0.751], ["Al", "6g", 0.1117, 0.8448, 0.2354]], "relaxed_in": "r²SCAN", "starting_structure": "a calculated one from the Alexandria database"}, "values": {"filled_shells": {"Y 4d": {"electrons_per_atom": 2.1, "centre_eV": -2.71, "lower_mark_eV": -7.0, "upper_mark_eV": -0.4}, "Au 5d": {"electrons_per_atom": 9.5, "centre_eV": -6.12, "lower_mark_eV": -7.2, "upper_mark_eV": -4.6}, "Al 3p": {"electrons_per_atom": 2.3, "centre_eV": -4.0, "lower_mark_eV": -8.4, "upper_mark_eV": -0.7}}, "states_at_the_fermi_level_per_eV_per_atom": 0.3, "mean_states_per_eV_per_atom_in_ranges_from_the_fermi_level": {"−1.5 to 0 eV": 0.36, "−0.3 to 0 eV": 0.34, "0 to 0.3 eV": 0.3, "0 to 1.5 eV": 0.3}, "shares_at_the_fermi_level_percent": {"Al 3p": 51, "Y 4d": 17, "Au 5d": 6, "the rest": 26}, "states_at_the_fermi_level_per_eV_per_atom_of_its_element": {"Y 4d": 0.54, "Au 5d": 0.056, "Al 3p": 0.26}}, "ground_state": {"method": "r²SCAN", "program": "our DFT code", "energy_above_hull_meV_per_atom": 62, "magnetic_order": "none"}, "notes_on_the_results": {"notes": ["Within 1.5 eV of the Fermi level the density of states, per eV and atom and averaged over about 0.1 eV, is highest (0.47) at +1.30 eV. Within 1.5 eV of the Fermi level it is lowest (0.18) at +0.90 eV."]}, "run_times": {"this_property": ["Our DFT code, r²SCAN single point with density of states (21 atoms, 144 k-points, 1,024-point k-mesh for the density of states): 36 s on 16 vCPUs (AMD EPYC)."]}}